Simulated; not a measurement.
{"formula": "NaPF6·H2O", "space_group": "Pnna", "property": "relaxed structure and formation energy", "method": {"name": "r²SCAN", "program": "dft", "known_error": "On oxides and halides in our tests, it missed measured formation enthalpies by 0.07 eV per atom and volumes by 1% on average. Its competing phases and elements may have used one too. Put on one zero, their energies agreed within 0.13 meV per atom in nine of ten, but about one magnetic run in fifty ended in another state."}, "notes": ["The hull is built from a list of measured and predicted phases of these elements, in the same method. Most of those were relaxed by a learned potential and then loosely by DFT, which in a few left the potential's cell as it was.", "A label such as F1 counts that element's sites, in the structure's order.", "Our list of phases has no other structure of this formula, so none was compared.", "The gap of a halide in r²SCAN is typically 25 to 35% too narrow, by our tests."], "structure": {"cell": {"a": 10.398, "b": 7.873, "c": 6.044}, "sites": [["Na", "4d", 0.2289, 0.25, 0.25], ["H", "8e", 0.1764, 0.5105, 0.9276], ["P", "4a", 0, 0, 0], ["O", "4c", 0.25, 0, 0.4757], ["F", "8e", -0.0014, 0.5472, 0.7602], ["F", "8e", 0.0987, 0.6544, 0.4553], ["F", "8e", 0.1204, 0.1267, 0.9588]], "relaxed_in": "r²SCAN", "before_relaxation": {"source": "a measured one from the Crystallography Open Database", "space_group": "Pnna", "cell": {"a": 10.559, "b": 7.898, "c": 6.057}, "sites": [["Na", "4d", 0.2379, 0.25, 0.25], ["H", "8e", 0.186, 0.503, 0.932], ["P", "4a", 0, 0, 0], ["O", "4c", 0.25, 0, 0.4747], ["F", "8e", 0.0038, 0.5293, 0.7604], ["F", "8e", 0.1013, 0.6482, 0.467], ["F", "8e", 0.1128, 0.134, 0.9801]]}}, "values": {"formation_energy_eV_per_atom": -2.435, "energy_above_hull_meV_per_atom": 7, "cohesive_energy_eV_per_atom": 4.0, "band_gap_eV": 7.37, "gap_is_direct": true, "least_direct_gap_eV": 7.37, "density_g_per_cm3": 2.5, "volume_Å3_per_atom": 11.25, "magnetic_order": "none", "dimensions_of_bonding": 3, "is_polar": false, "nearest_neighbours_Å": {"H–O": 0.97, "P–F": 1.61, "Na–F": 2.3}, "neighbours": {"Na": "6 F (2 at 2.30, 2 at 2.31 and 2 at 2.85 Å) and 2 O at 2.40 Å", "H": "1 O at 0.97 Å, facing 1 F at 2.13 Å (O–H···F 171°)", "P": "6 F (2 at 1.61 and 4 at 1.62 Å)", "O": "2 H at 0.97 Å (106° apart) and 2 Na at 2.40 Å (Na–O–Na 111°)", "F1": "1 P at 1.62 Å and 1 Na at 2.85 Å", "F2 and F3": "1 P at 1.61 to 1.62 Å and 1 Na at 2.30 to 2.31 Å"}, "shortest_distances_of_other_pairs_Å": {"Na–Na": 3.96}, "lowest_mixture_of_other_formulas": [{"formula": "NaPF6", "space_group": "R-3", "share_of_atoms": 0.642, "formation_energy_eV_per_atom": -2.96, "structure_is_by_analogy": true}, {"formula": "(H3O)F", "space_group": "Pnma", "share_of_atoms": 0.214, "formation_energy_eV_per_atom": -1.333, "structure_is_from": "the Materials Project"}, {"formula": "(H3PO4)2·H2O", "space_group": "P2_1/c", "share_of_atoms": 0.102, "formation_energy_eV_per_atom": -1.527, "structure_is_from": "the Materials Project"}, {"formula": "NaHF2", "space_group": "R-3m", "share_of_atoms": 0.043, "formation_energy_eV_per_atom": -2.387, "structure_is_from": "the Materials Project"}], "energy_above_that_mixture_meV_per_atom": 7}, "measured": ["Measured at 100 K: a = 10.559 Å, b = 7.898 Å and c = 6.057 Å (Guzei and Langenhan, Acta Crystallographica C, 2003; COD 2013396). The relaxed volume is 2.0% smaller. In the measured cell, the relaxed fractional coordinates put every atom within 0.17 Å of its measured place.", "Measured on NaPF6(H2O) (orthorhombic): density 2.369 g/cm³.", "Measured on NaPF6(H2O) (phase not stated): density 2.369 g/cm³ (292 K).", "Measured: volume 11.48 Å³/atom (100 K, diffraction)."], "notes_on_the_results": {"notes": ["DFT reaches this structure both by itself and after a learned potential has taken the relaxation's first steps. No distortion of lower symmetry was looked for, except any that an order of spins or orbitals brings, so the crystal may be unstable against one.", "Through its 2 O and 6 F, Na shares edges with 2 P, and corners with 2 Na and 2 P. Through its 6 F, P shares edges with 2 Na, and corners with 2 Na.", "The formation energy is relative to bcc Na, H₂ molecules, black P (measured enthalpies usually start from red P or else from white P, which lies higher), O₂ molecules and F₂ molecules.", "The relaxed crystal is itself among the listed phases, one from the Materials Project, and the Materials Project or the COD lists a sample in its space group.", "No moments survive from a start with parallel spins.", "The band gap is direct, at Γ."]}, "run_times": {"relaxation_and_ground_state": ["The learned potential PET-MAD, first guess at the structure, which DFT may not use (44 atoms): 25 s on 4 vCPUs (AMD EPYC).", "r²SCAN single point, 3 runs (44 atoms): from 11 s (24 k-points, spin-polarised) to 17 s (72 k-points) on 16 vCPUs (AMD EPYC), summing to 43 s.", "r²SCAN relaxation, 3 runs (44 atoms): from 11 s (12 k-points, 5 steps) to 20 s (24 k-points, 7 steps) on 16 vCPUs (AMD EPYC), summing to 47 s.", "r²SCAN single point with band energies, 2 runs (44 atoms, 24 k-points): 9 s (bands at 4 k-points) and 20 s (bands at 57 k-points) on 16 vCPUs (AMD EPYC).", "Together these used 33 vCPU-minutes."]}}